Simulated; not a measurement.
{"formula": "K2HoNpO6", "space_group": "Fm-3m", "property": "band gap", "method": {"name": "HSE06, without phonons or spin–orbit coupling, but for the values that name the coupling", "program": "our DFT code", "known_error": "In our three tests on gaps that end in an empty f level, HSE06 without spin–orbit coupling lay 0 to 1.1 eV above the measured optical gap."}, "notes": ["HSE06's band edges were sought on its k-mesh, at points where the ground state's bands lie at or near their edges, and where its own levels pointed to a narrower gap. So a place that symmetry doesn't fix is usually taken from those bands, and is only rough.", "Real 4f levels can lie within the gap, and absorb light below it.", "Coordinates of k are in the reciprocal axes of the conventional cell.", "The remaining notes are on the crystal's structure and ground state.", "Ho is calculated as trivalent, with its 4f electrons held in the core, so their moment and levels are left out. Its PAW file is pslibrary's, regenerated with an added f projector that was set by agreement with VASP.", "The ground state's values with spin–orbit coupling are our DFT code's without it, plus the changes that VASP finds in r²SCAN, since our DFT code can't add it with our PAW files that hold 4f electrons in the core."], "caution": "The crystal's structure or ground state is in some doubt; see the notes after the results.", "structure": {"cell": {"a": 8.492}, "sites": [["K", "8c", 0.25, 0.25, 0.25], ["Ho", "4a", 0, 0, 0], ["Np", "4b", 0.5, 0.5, 0.5], ["O", "24e", 0.2628, 0, 0]], "relaxed_in": "r²SCAN", "starting_structure": "a calculated one from the Alexandria database"}, "values": {"band_gap_eV": 3.08, "gap_type": "direct", "valence_top_at": "near k = (0.4, 0.4, 0)", "conduction_bottom_at": "near k = (0.4, 0.4, 0)", "least_direct_gap_eV": 3.08, "band_gap_with_spin_orbit_eV": 2.73, "least_direct_gap_with_spin_orbit_eV": 2.73}, "ground_state": {"method": "r²SCAN", "program": "our DFT code", "energy_above_hull_meV_per_atom": 10, "band_gap_eV": 1.4, "band_gap_with_spin_orbit_eV": 1.04, "magnetic_order_without_4f_moments": "none"}, "notes_on_the_results": {"notes": ["The conduction bands are as low at Γ, to within 0.01 eV.", "The gap with spin–orbit coupling is HSE06's, less the 0.35 eV that the coupling takes from the gap in VASP's r²SCAN on this structure. That is only an estimate, and may be too wide, since VASP's band edges weren't searched for. The least direct gap with it is estimated in the same way. The coupling can't be added in our DFT code, since our PAW files with 4f electrons in the core are only scalar-relativistic.", "The remaining notes are on the crystal's structure and ground state.", "The ground state's band edges weren't searched for again with spin–orbit coupling, so its gap with that may be too wide."]}, "run_times": {"this_property": ["Our DFT code, HSE06 single point with band energies (10 atoms, 5×5×5 k-mesh, bands at 4 k-points): 83 s on 16 vCPUs (Intel Xeon)."]}}